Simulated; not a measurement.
{"formula": "RbAg2PO4", "space_group": "I-42m", "property": "refractive index and optical absorption", "method": {"name": "r²SCAN by independent particles, moved to HSE06's gap, without excitons, local fields, phonons or spin–orbit coupling", "program": "dft", "known_error": "In our tests on 54 crystals with direct gaps over 1.2 eV, it missed the refractive index measured below the gap by 3% on average, while Abbe numbers were about a quarter too high, and absorption near the edge was often only half the measured."}, "notes": ["The onsets share the error of HSE06's gap. In our tests on 80 compounds of Cu or Ag, HSE06 missed the measured gap by 0.35 eV on average, and was usually too narrow.", "The remaining notes are on the crystal's structure and ground state.", "r²SCAN puts Cu's and Ag's filled d levels too high, so such a compound's gap is typically 0.8 to 1.5 eV too narrow, and can close."], "values": {"refractive_index_at_long_wavelengths": 1.79, "electronic_permittivity": 3.2, "refractive_index_at_589_nm": 1.82, "refractive_index_at_589_nm_by_polarisation": {"across c": 1.82, "along c": 1.81}, "birefringence_at_long_wavelengths": 0.01, "birefringence_at_589_nm": 0.013, "abbe_number": 39, "onset_of_direct_absorption_at_1_per_μm_eV": 4.02, "onset_above_band_gap_eV": 1.37, "onset_of_direct_absorption_at_10_per_μm_eV": 5.73, "direct_absorption_at_589_nm_per_μm": 0, "efficiency_of_an_ideal_solar_cell_0.5_μm_thick_by_direct_absorption_percent": 0.2}, "structure": {"cell": {"a": 5.77, "c": 7.187}, "sites": [["Rb", "2a", 0, 0, 0], ["Ag", "4d", 0, 0.5, 0.25], ["P", "2b", 0, 0, 0.5], ["O", "8i", 0.1565, 0.1565, 0.3772]], "relaxed_in": "r²SCAN", "starting_structure": "a calculated one, made by putting other elements into a structure from the Materials Project or the Crystallography Open Database and relaxing it with the learned potential PET-OMat"}, "ground_state": {"method": "r²SCAN", "program": "dft", "energy_above_hull_meV_per_atom": 0, "magnetic_order": "none"}, "notes_on_the_results": {"notes": ["Every transition is moved up by 1.30 eV, which makes the least direct gap 3.63 eV, as in HSE06. The band gap in HSE06 is 2.66 eV, and without phonons nothing is absorbed between the two.", "The transition across r²SCAN's least direct gap, at Γ, is weak: its Kane energy 2|p|²/m is 0.33 eV, as a mean over polarisations (0.00 across c and 0.99 along c). The first transition at that point whose mean Kane energy is 1 eV or more lies 2.77 eV higher.", "Direct absorption that is under 1 per μm, but can still matter in a thick piece, begins at the least direct gap of 3.63 eV.", "Some polarisation reaches 1 per μm at 3.68 eV, and at 4.04 eV all of them do, a spread of 0.36 eV. By axis, it is first reached at 4.04 eV across c and 3.68 eV along c.", "Up to 11 eV, the mean ε₂, smoothed by 0.1 eV, has a peak of 3.0 at 10.6 eV.", "Sunlight (AM1.5G) offers 4.4 mA/cm² above the band gap of 2.66 eV, of which a film 500 nm thick on a mirror, with no reflection at its front, absorbs 0.1 by direct transitions. With only the radiative loss of a perfect absorber with that gap, a film's efficiency would be 0.2%. With so indirect a gap a real film also absorbs with a phonon's help, as silicon does, and could be far more efficient."]}, "run_times": {"this_property": ["HSE06 single point with band energies (8 atoms, 5×5×5 k-mesh, bands at 4 k-points): 29 s on 16 vCPUs (AMD EPYC).", "r²SCAN single point with independent-particle optics (8 atoms, 5×5×5 k-mesh, 64 bands, k·p interpolation between the k-points): 21 s on 4 vCPUs (AMD EPYC).", "r²SCAN single point with independent-particle optics (8 atoms, 5×5×5 k-mesh, 1 k-point for the optics, 13 empty bands): 8 s on 4 vCPUs (AMD EPYC).", "Together these used 9.7 vCPU-minutes."]}}